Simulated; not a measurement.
{"formula": "C8H14O4", "space_group": "P2_1/c", "property": "spin–orbit splittings at the band edges", "method": {"name": "r²SCAN with spin–orbit coupling", "program": "dft", "known_error": "In our tests on 11 semiconductors with no atom heavier than tellurium, r²SCAN's split-off energies were typically 5% under the measured ones (in Carrier and Wei, arXiv:cond-mat/0403409), while its gaps are usually too narrow, and its spin splittings have had only one test against measurement (Sakano et al., arXiv:1205.3005)."}, "notes": ["The bands, and so the gap, were made self-consistent with spin–orbit coupling, with no atom moved.", "The crystal has an inversion, which with time reversal keeps every level twofold, so no band's spins are split.", "Coordinates of k are in the reciprocal axes of the conventional cell.", "The remaining notes are on the crystal's structure and ground state.", "In a crystal of molecules, the gap in r²SCAN+rVV10 was typically 35 to 45% narrower than by G₀W₀ in our tests."], "values": {"r²SCAN_gap_without_the_coupling_eV": 3.61, "r²SCAN_gap_with_the_coupling_eV": 3.61, "valence_top_at": "zone-boundary point k = (0.5, 0, 0)", "conduction_bottom_at": "zone-boundary point k = (0, 0.5, 0.5)", "valence_spin_splitting_meV": 0, "valence_spin_splitting_coefficient_α_eV_Å": 0, "conduction_spin_splitting_meV": 0, "conduction_spin_splitting_coefficient_α_eV_Å": 0}, "structure": {"cell": {"a": 4.142, "b": 9.868, "c": 11.065, "beta": 90.96}, "sites": [["C", "4e", 0.1221, 0.0248, 0.0483], ["C", "4e", 0.1742, 0.2128, 0.2716], ["C", "4e", 0.3252, 0.2203, 0.1484], ["C", "4e", 0.3808, 0.1368, 0.6049], ["H", "4e", 0.0463, 0.7271, 0.7251], ["H", "4e", 0.1506, 0.0843, 0.5917], ["H", "4e", 0.1195, 0.1082, 0.2961], ["H", "4e", 0.3425, 0.2544, 0.3387], ["H", "4e", 0.5107, 0.1363, 0.5199], ["H", "4e", 0.5217, 0.0817, 0.6731], ["H", "4e", 0.5482, 0.1618, 0.1467], ["O", "4e", 0.1052, 0.1577, 0.0587], ["O", "4e", 0.3002, 0.55, 0.6046]], "relaxed_in": "r²SCAN+rVV10", "starting_structure": "a measured one from the Crystallography Open Database"}, "ground_state": {"method": "r²SCAN+rVV10", "program": "dft", "energy_above_hull_meV_per_atom": 148, "magnetic_order": "none"}, "notes_on_the_results": {"notes": ["Without the coupling, neither edge is a threefold level that lies clear of the other bands, so no split-off energy is given.", "The remaining notes are on the crystal's structure and ground state.", "Its volume ends 5% smaller than in the measured structure from which it began. The calculation leaves out thermal and zero-point expansion."]}, "run_times": {"this_property": ["r²SCAN single point (52 atoms, 20 k-points): 28 s on 4 vCPUs (Intel Xeon).", "r²SCAN single point (52 atoms, 84 k-points): 11 s on 16 vCPUs (Intel Xeon).", "r²SCAN single point with band energies, 2 runs (52 atoms, 20 k-points): 11 s (bands at 34 k-points) and 17 s (bands at 64 k-points) on 16 vCPUs (Intel Xeon).", "r²SCAN+SOC single point with band energies (52 atoms, 20 k-points, with a search for the band edges over many further k-points): 22 s on 16 vCPUs (Intel Xeon).", "Together these used 18 vCPU-minutes."]}}